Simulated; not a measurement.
{"formula": "ErOsB2", "space_group": "Pnma", "property": "Bader charges", "method": {"name": "r²SCAN, with Bader's analysis of the density", "program": "our DFT code", "known_error": "In our tests on ten compounds of lanthanides with 4f in the core, our DFT code's charge on the lanthanide was 0.03 to 0.08 e higher than VASP's, and no other element's differed by more."}, "notes": ["A Bader charge is not an oxidation state: in a salt it's usually smaller, and in an alloy it also counts how the atoms share the space.", "Our own script averages the atoms' charges, and gives any maximum of the density on a bond between two like atoms of a non-metal or metalloid to those atoms.", "Electrons between the atoms, as in an electride, count as an atom's unless the density has a maximum there.", "The values leave out spin–orbit coupling.", "The remaining notes are on the crystal's structure and ground state.", "Er is calculated as trivalent, with its 4f electrons held in the core, so their moment and levels are left out. Its PAW file is pslibrary's, regenerated with an added f projector that was set by agreement with VASP.", "The ground state's values with spin–orbit coupling are our DFT code's without it, plus the changes that VASP finds in r²SCAN, since our DFT code can't add it with our PAW files that hold 4f electrons in the core."], "structure": {"cell": {"a": 5.833, "b": 5.271, "c": 6.33}, "sites": [["Er", "4c", 0.0094, 0.25, 0.1658], ["Os", "4c", 0.1771, 0.25, 0.6807], ["B", "8d", 0.1386, 0.5819, 0.4611]], "relaxed_in": "r²SCAN", "starting_structure": "a calculated one from the Materials Project"}, "values": {"mean_charges_e": {"Er": 1.61, "Os": -0.55, "B": -0.53}, "mean_basin_volumes_Å3": {"Er": 13.3, "Os": 18.0, "B": 8.7}}, "ground_state": {"method": "r²SCAN", "program": "our DFT code", "energy_above_hull_meV_per_atom": 0, "magnetic_order_without_4f_moments": "none"}, "run_times": {"this_property": ["Our DFT code, r²SCAN single point with Bader charges (16 atoms, 448 k-points): 26 s on 16 vCPUs (AMD EPYC)."]}}